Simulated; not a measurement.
{"material": "amorphous SiO₂/largely crystalline HfO₂ with an oxide layer of 75% Nd and 25% Mo", "family": "dipole layers between amorphous silica and largely crystalline hafnia", "design": {"dopant": "Nd", "codopant": "Mo", "share": 25}, "added_cations_1e14_per_cm2": {"Mo": 1.81, "Nd": 5.44}, "method": "Learned potentials made this structure. NEP89 quenched the two films, and PET-MAD relaxed them, and then, with every mass set to 25 u, melted the middle of the stack at 5000 K, held it at 3200 K for 4.5 ps, cooled it to 1400 K in 9 ps and then to 100 K, and relaxed it. r²SCAN in our DFT code at 500 eV (PAW, Γ point, dipole correction) then relaxed it for up to 12 steps, towards 0.12 eV/Å. Atoms tagged 0 stayed where the potentials put them, and those tagged 2 moved as one body. The undoped stacks' and crystalline oxides' values were calculated beforehand in our DFT code, with the same PAW files. A threshold shift is the vacuum step of a blank, which is the same stack with a layer of HfO₂, less this stack's. The learned potential is poor for open 4f shells, so it melted La in place of Nd, and only the DFT relaxation tells the two apart. There Nd is trivalent, with its 4f electrons held in the core, so their levels are left out of the gap.", "check_against_measurements": "This method missed its check: for six elements, differences between mean shifts were 0.32 V off, where 0.25 was allowed and predicting no change gives 0.44. That supports a large change's direction, and not its size. The other quantities are unchecked. No measured shift was compared for Mo. No measured shift was compared for Nd.", "limits": "There is no silicon channel, gate metal or fixed charge, and the layer was put at the interface by hand. The potentials have no explicit long-range electrostatics. PET-MAD's energies favour large dipoles more than r²SCAN's do, so it probably exaggerates differences between layers. The slab's free faces can set its gap. The melt's height is fixed by an assumed volume for each oxide, which the added thickness mostly repeats.", "note": "This is one small glass. Its step scatters from glass to glass by 0.6 to 1.2 V, depending on the layer, so only the mean of many is a prediction. A state's shares are as our DFT code divides it among the atoms, and another division would give other shares.", "caution": "Some of these results are doubtful; see the notes after them.", "zero_of_the_shifts": "The blank only adds HfO₂ to HfO₂, which should shift nothing, yet its vacuum step lies 0.26 ± 0.05 V from that of the stack with no layer, for an unknown cause. So the zero of these shifts is unsure by about that much, and those from the blank were mostly more negative than the measured ones.", "threshold_shift_of_all_cells_V": {"mean": -0.444, "standard_error": 0.076, "cells": 126, "mean_from_the_stack_with_no_layer": -0.181}, "r2SCAN": {"vacuum_step_hafnia_less_silica_eV": -0.761, "slab_gap_eV": 2.633, "highest_filled_state_shares": {"O": 0.95, "Si": 0.0, "Hf": 0.01, "Mo": 0.0, "Nd": 0.03}, "lowest_empty_state_shares": {"O": 0.42, "Si": 0.02, "Hf": 0.0, "Mo": 0.56, "Nd": 0.01}, "threshold_shift_V": -0.789, "largest_force_left_eV_per_angstrom": 0.097, "dopants": {"Mo": {"effective_coordination_number": 4.09, "oxygen_bond_angstrom": 1.79, "share_of_its_oxygens_on_Si": 0.22, "share_of_its_oxygens_on_Hf": 0.11}, "Nd": {"effective_coordination_number": 5.49, "oxygen_bond_angstrom": 2.39, "share_of_its_oxygens_on_Si": 0.39, "share_of_its_oxygens_on_Hf": 0.54}}, "Si_O_Si_bridges": 41, "oxygens_on_one_Si": 14, "O_O_bonds": 0}, "structure_from_the_learned_potentials": {"cell_angstrom": [10.5, 10.5, 30.0], "elements": "O O Si O O O O O O O Si O O O Si Si O O Si Si O O Si Si O O Si O Si Si O Si Si Si Si Si O Si Si O Si O Si O O O O O Si O O O O O O Si O O O O O O O Si O O Si O O O O O Hf O O Hf O O O O O Hf Hf Hf O Hf O O O O Hf O O O Hf O O Hf Hf O O O O O O O Hf O O O Hf Hf Hf O O O O O O O O Hf O O O Hf Hf Hf O Hf O Hf O O Hf O O O O Hf Hf Hf O O Mo O O O Nd O Nd O O O O Nd Nd O O O Nd Nd O O Mo O O", "tags": "01011101001011010000100101111100011100000000010100001111011111011111100021121221221111222221221111221121121221112112212122112112122221121122122111111111111111111111111", "positions_angstrom": [[8.918, 8.432, 8.433], [3.23, 0.158, 12.274], [9.775, 1.052, 7.2], [7.867, 10.006, 10.223], [10.261, 8.659, 10.517], [5.599, 0.486, 11.126], [4.837, 8.443, 8.031], [0.426, 8.005, 18.647], [6.283, 1.078, 8.647], [0.777, 1.049, 6.612], [8.615, 6.272, 11.874], [5.702, 6.305, 5.603], [0.759, 0.496, 11.296], [4.498, 6.486, 9.945], [7.134, 6.383, 6.475], [1.639, 10.343, 12.519], [3.78, 4.45, 5.348], [2.109, 9.531, 5.488], [1.842, 8.138, 6.329], [5.511, 2.351, 8.002], [9.97, 9.278, 16.46], [2.535, 3.349, 7.302], [4.111, 5.93, 5.999], [8.698, 3.39, 10.45], [6.579, 3.515, 7.779], [1.433, 8.707, 12.443], [0.406, 1.48, 10.075], [3.268, 5.314, 12.015], [0.716, 7.702, 11.402], [8.729, 8.636, 9.999], [4.159, 5.885, 7.623], [8.142, 3.76, 7.501], [2.794, 3.078, 8.871], [3.176, 3.82, 17.722], [3.066, 5.825, 10.444], [2.33, 7.217, 16.042], [8.94, 2.442, 6.9], [2.239, 0.499, 6.186], [9.228, 8.556, 6.843], [8.087, 7.658, 6.073], [5.133, 6.892, 8.466], [8.111, 5.044, 6.476], [3.501, 2.99, 6.037], [4.367, 2.756, 9.07], [4.866, 2.257, 6.527], [10.144, 2.75, 10.74], [2.849, 6.98, 5.68], [8.479, 4.634, 11.482], [3.508, 9.333, 8.361], [3.264, 0.193, 7.467], [6.653, 6.576, 8.018], [2.259, 8.384, 7.898], [8.055, 7.326, 10.736], [1.871, 6.914, 10.55], [9.827, 3.294, 14.926], [4.336, 9.952, 11.314], [0.204, 7.961, 6.386], [2.568, 4.503, 9.663], [7.577, 2.207, 10.638], [7.731, 6.296, 13.196], [4.829, 8.54, 11.863], [6.25, 2.103, 14.912], [8.663, 4.085, 9.012], [6.866, 0.791, 10.163], [3.543, 9.759, 9.894], [10.218, 6.586, 12.066], [10.201, 7.886, 17.133], [1.815, 1.963, 9.449], [1.668, 5.198, 21.091], [9.102, 10.183, 6.591], [2.8, 1.732, 5.255], [9.939, 0.973, 8.82], [10.355, 8.014, 24.318], [5.119, 10.062, 20.966], [10.39, 2.691, 18.838], [6.854, 2.766, 24.321], [8.569, 5.186, 21.098], [1.607, 4.06, 24.693], [3.354, 1.291, 22.931], [3.258, 10.454, 19.096], [10.353, 9.266, 22.735], [3.354, 2.765, 24.319], [5.073, 1.05, 19.197], [10.4, 9.225, 20.557], [7.444, 4.358, 16.078], [8.479, 6.438, 19.402], [8.605, 1.62, 24.745], [3.354, 6.542, 22.933], [6.856, 6.541, 22.933], [8.603, 9.309, 24.693], [8.605, 5.429, 23.22], [8.641, 10.458, 21.095], [10.355, 6.544, 22.929], [1.603, 1.618, 24.743], [1.489, 1.245, 19.002], [2.997, 8.586, 15.574], [1.541, 1.018, 17.02], [10.39, 3.857, 20.581], [3.355, 8.015, 24.32], [5.104, 1.619, 24.744], [1.487, 7.943, 20.888], [6.709, 7.651, 19.382], [10.354, 1.292, 22.932], [5.065, 1.174, 17.201], [5.104, 5.053, 21.011], [5.105, 6.869, 24.745], [6.424, 2.814, 16.818], [6.854, 9.264, 22.736], [10.354, 4.016, 22.738], [6.934, 0.038, 19.129], [7.054, 9.198, 20.609], [8.576, 1.407, 19.109], [6.856, 8.014, 24.32], [3.296, 2.504, 18.745], [8.822, 7.966, 20.672], [5.1, 4.06, 24.693], [8.601, 4.061, 24.695], [8.398, 2.042, 17.209], [6.855, 1.292, 22.933], [1.557, 10.483, 21.027], [8.607, 6.868, 24.745], [5.104, 0.179, 23.22], [3.687, 7.475, 19.814], [1.598, 2.645, 20.695], [3.354, 4.015, 22.735], [3.362, 3.676, 20.71], [6.762, 3.813, 20.594], [1.603, 0.179, 23.218], [6.58, 2.54, 18.934], [5.104, 5.429, 23.221], [5.104, 9.309, 24.693], [8.603, 0.18, 23.22], [6.854, 4.014, 22.737], [2.797, 6.065, 14.871], [3.204, 9.18, 20.662], [1.602, 9.31, 24.691], [3.16, 3.227, 14.091], [8.579, 2.709, 20.649], [3.354, 9.264, 22.736], [10.354, 2.765, 24.321], [1.787, 6.551, 19.447], [1.604, 5.43, 23.221], [1.603, 6.869, 24.745], [5.274, 5.033, 13.929], [3.567, 4.842, 13.766], [7.461, 9.32, 13.326], [7.687, 10.345, 15.861], [5.263, 10.064, 14.415], [3.36, 0.398, 15.594], [7.092, 5.044, 18.986], [10.08, 0.86, 15.556], [10.414, 5.406, 19.216], [4.65, 4.075, 17.07], [4.982, 2.437, 20.799], [0.707, 6.992, 16.15], [9.932, 4.288, 16.861], [5.856, 7.809, 13.631], [1.336, 0.389, 13.99], [10.227, 0.131, 19.08], [2.856, 6.778, 17.495], [7.833, 3.715, 13.932], [5.122, 6.286, 18.433], [1.844, 3.965, 16.908], [8.312, 1.322, 13.596], [7.014, 0.272, 14.352], [8.953, 6.865, 17.444], [3.163, 4.889, 19.043]]}, "structure_after_r2SCAN": {"cell_angstrom": [10.5, 10.5, 30.0], "elements": "O O Si O O O O O O O Si O O O Si Si O O Si Si O O Si Si O O Si O Si Si O Si Si Si Si Si O Si Si O Si O Si O O O O O Si O O O O O O Si O O O O O O O Si O O Si O O O O O Hf O O Hf O O O O O Hf Hf Hf O Hf O O O O Hf O O O Hf O O Hf Hf O O O O O O O Hf O O O Hf Hf Hf O O O O O O O O Hf O O O Hf Hf Hf O Hf O Hf O O Hf O O O O Hf Hf Hf O O Mo O O O Nd O Nd O O O O Nd Nd O O O Nd Nd O O Mo O O", "tags": "01011101001011010000100101111100011100000000010100001111011111011111100021121221221111222221221111221121121221112112212122112112122221121122122111111111111111111111111", "positions_angstrom": [[8.918, 8.432, 8.433], [3.249, 0.165, 12.266], [9.775, 1.052, 7.2], [7.888, 10.028, 10.214], [10.3, 8.666, 10.484], [5.607, 0.502, 11.121], [4.837, 8.443, 8.031], [0.467, 8.231, 18.499], [6.283, 1.078, 8.647], [0.777, 1.049, 6.612], [8.654, 6.308, 11.852], [5.702, 6.305, 5.603], [0.767, 0.501, 11.278], [4.527, 6.469, 9.94], [7.134, 6.383, 6.475], [1.652, 10.373, 12.509], [3.78, 4.45, 5.348], [2.109, 9.531, 5.488], [1.842, 8.138, 6.329], [5.511, 2.351, 8.002], [10.078, 9.437, 16.25], [2.535, 3.349, 7.302], [4.111, 5.93, 5.999], [8.692, 3.404, 10.456], [6.579, 3.515, 7.779], [1.42, 8.742, 12.455], [0.401, 1.492, 10.074], [3.344, 5.281, 12.017], [0.756, 7.723, 11.391], [8.758, 8.662, 9.999], [4.159, 5.885, 7.623], [8.142, 3.76, 7.501], [2.794, 3.078, 8.871], [3.238, 4.067, 17.591], [3.102, 5.814, 10.468], [2.428, 7.398, 15.949], [8.94, 2.442, 6.9], [2.239, 0.499, 6.186], [9.228, 8.556, 6.843], [8.087, 7.658, 6.073], [5.133, 6.892, 8.466], [8.111, 5.044, 6.476], [3.501, 2.99, 6.037], [4.367, 2.756, 9.07], [4.866, 2.257, 6.527], [10.136, 2.76, 10.738], [2.849, 6.98, 5.68], [8.472, 4.662, 11.48], [3.508, 9.333, 8.361], [3.264, 0.193, 7.467], [6.653, 6.576, 8.018], [2.259, 8.384, 7.898], [8.076, 7.353, 10.722], [1.936, 6.939, 10.575], [9.978, 3.46, 14.851], [4.357, 9.951, 11.313], [0.204, 7.961, 6.386], [2.579, 4.51, 9.661], [7.566, 2.228, 10.626], [7.812, 6.385, 13.194], [4.87, 8.55, 11.864], [6.418, 2.314, 14.788], [8.663, 4.085, 9.012], [6.873, 0.803, 10.161], [3.556, 9.757, 9.893], [10.259, 6.583, 12.012], [10.274, 8.07, 16.972], [1.804, 1.974, 9.438], [1.708, 5.426, 20.952], [9.102, 10.183, 6.591], [2.8, 1.732, 5.255], [9.939, 0.973, 8.82], [10.403, 8.24, 24.164], [5.169, 10.302, 20.811], [10.457, 2.942, 18.68], [6.903, 2.993, 24.167], [8.626, 5.426, 20.945], [1.656, 4.286, 24.538], [3.403, 1.517, 22.777], [3.31, 10.679, 18.94], [10.401, 9.492, 22.581], [3.403, 2.991, 24.165], [5.12, 1.274, 19.021], [10.446, 9.46, 20.397], [7.575, 4.572, 15.986], [8.52, 6.674, 19.246], [8.653, 1.847, 24.591], [3.403, 6.768, 22.779], [6.904, 6.767, 22.778], [8.651, 9.536, 24.539], [8.653, 5.655, 23.066], [8.686, 10.697, 20.932], [10.404, 6.77, 22.775], [1.652, 1.845, 24.589], [1.55, 1.472, 18.835], [3.047, 8.77, 15.424], [1.623, 1.234, 16.863], [10.453, 4.096, 20.428], [3.403, 8.242, 24.166], [5.152, 1.845, 24.59], [1.516, 8.185, 20.748], [6.755, 7.878, 19.234], [10.402, 1.519, 22.778], [5.082, 1.422, 17.028], [5.16, 5.289, 20.816], [5.154, 7.095, 24.591], [6.504, 3.056, 16.678], [6.902, 9.491, 22.582], [10.402, 4.242, 22.584], [6.985, 0.258, 18.96], [7.099, 9.431, 20.447], [8.63, 1.626, 18.962], [6.904, 8.24, 24.166], [3.352, 2.738, 18.597], [8.867, 8.209, 20.504], [5.149, 4.286, 24.539], [8.649, 4.287, 24.541], [8.494, 2.266, 17.065], [6.903, 1.518, 22.779], [1.599, 10.719, 20.87], [8.655, 7.095, 24.591], [5.153, 0.405, 23.066], [3.727, 7.684, 19.771], [1.648, 2.866, 20.554], [3.403, 4.242, 22.581], [3.401, 3.881, 20.569], [6.826, 4.021, 20.441], [1.652, 0.406, 23.063], [6.646, 2.75, 18.776], [5.153, 5.656, 23.066], [5.152, 9.536, 24.539], [8.651, 0.406, 23.066], [6.902, 4.24, 22.583], [2.899, 6.224, 14.811], [3.25, 9.42, 20.52], [1.651, 9.536, 24.537], [3.443, 3.334, 14.233], [8.64, 2.943, 20.491], [3.403, 9.49, 22.582], [10.403, 2.991, 24.167], [1.826, 6.796, 19.319], [1.652, 5.656, 23.066], [1.652, 7.095, 24.591], [5.396, 5.323, 13.921], [3.712, 4.959, 13.793], [7.615, 9.463, 13.275], [7.819, 10.554, 15.798], [5.404, 10.23, 14.362], [3.403, 0.533, 15.447], [7.154, 5.255, 18.848], [10.166, 1.077, 15.474], [10.469, 5.641, 19.069], [4.734, 4.353, 16.996], [5.038, 2.663, 20.639], [0.812, 7.12, 16.075], [10.002, 4.501, 16.78], [6.023, 7.968, 13.602], [1.372, 0.507, 13.946], [10.283, 0.366, 18.909], [2.992, 7.039, 17.41], [8.009, 3.848, 13.898], [5.135, 6.438, 18.5], [1.904, 4.214, 16.783], [8.466, 1.479, 13.518], [7.157, 0.432, 14.274], [9.022, 7.05, 17.279], [3.173, 5.109, 18.926]]}, "notes_on_the_results": {"known_limit": "Where our DFT code holds a lanthanide's 4f shell in the core, it uses pslibrary's PAW files with an added f projector. That projector was set by agreement with VASP, so a repeat in VASP isn't wholly independent. "}, "run_times": ["melt and quench of 2 cells with the learned potential PET-MAD, 64 runs (167 atoms): 3,159 to 6,174 s each on 4 vCPUs (AMD EPYC).", "r²SCAN relaxation in our DFT code, 128 runs (167 atoms): 173 to 892 s each on 16 vCPUs (AMD EPYC, Intel Xeon).", "HSE06 single point in our DFT code, 4 runs (167 atoms): 528 to 905 s each on 16 vCPUs (AMD EPYC)."]}